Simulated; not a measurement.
{"formula": "Sc6Cu5Si", "space_group": "Cmmm", "property": "Bader charges", "method": {"name": "r²SCAN, with Bader's analysis of the density", "program": "our DFT code", "known_error": "In our tests on over 100 crystals, our DFT code's and VASP's mean charges of an element differed by 0.01 e in the median, and by about 0.3 e at most, in perchlorates, where our DFT code's match a calculation with all the electrons."}, "notes": ["Sites are numbered by element in the order of the structure's list, and are given only where an element's atoms differ by 0.05 e or more.", "A Bader charge is not an oxidation state: in a salt it's usually smaller, and in an alloy it also counts how the atoms share the space.", "Our own script averages the atoms' charges, and gives any maximum of the density on a bond between two like atoms of a non-metal or metalloid to those atoms.", "Electrons between the atoms, as in an electride, count as an atom's unless the density has a maximum there."], "structure": {"cell": {"a": 4.576, "b": 13.766, "c": 6.508}, "sites": [["Sc", "4k", 0, 0, 0.248], ["Sc", "8n", 0, 0.3322, 0.2472], ["Cu", "2b", 0.5, 0, 0], ["Cu", "4i", 0, 0.1651, 0], ["Cu", "4j", 0, 0.1695, 0.5], ["Si", "2c", 0.5, 0, 0.5]], "relaxed_in": "r²SCAN", "starting_structure": "a calculated one from the Alexandria database"}, "values": {"mean_charges_e": {"Sc": 1.49, "Cu": -1.42, "Si": -1.86}, "charges_of_unlike_sites_e": {"Cu1": -1.33, "Cu2": -1.55, "Cu3": -1.33}, "mean_basin_volumes_Å3": {"Sc": 11.5, "Cu": 21.9, "Si": 26.5}}, "ground_state": {"method": "r²SCAN", "program": "our DFT code", "energy_above_hull_meV_per_atom": 30, "magnetic_order": "none"}, "run_times": {"this_property": ["Our DFT code, r²SCAN single point with Bader charges (12 atoms, 432 k-points): 47 s on 4 vCPUs (AMD EPYC)."]}}